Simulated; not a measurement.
{"formula": "Sr2Co(PO4)2", "space_group": "P2_1/c", "property": "magnetic ordering temperature, exchange couplings and magnons", "method": {"name": "r²SCAN+U (U = 2.3 eV on Co) fit to collinear orders' energies, with a classical Monte Carlo", "program": "The DFT code and UppASD 6.0.2", "known_error": "On oxides and fluorides with a U it was mostly too low, and came within a quarter of the measured ordering temperature for 7 of 9 in our first test but only 1 of 11 in a second, where it gave 0.1 to 2 times the measured one, and it was far too high for a ferromagnetic iodide."}, "notes": ["These values belong to the calculated collinear order, which may well not be the real one, and another order would have others.", "The couplings are from the energies of collinear orders, with the relaxed crystal held. 12 runs were made, in cells of up to 156 atoms. The k-meshes have 9 to 12 points.", "The model leaves out anisotropy, which can hold a collinear order against a small gain.", "The Curie–Weiss temperature is much rougher than an ordering temperature, and can have the wrong sign where couplings compete.", "A coupling's neighbours are the number of such pairs that an atom of its first site has, on average.", "With the same couplings, quantum spins S would have mean-field and Curie–Weiss temperatures (S + 1)/S times as large as these classical ones.", "With a U the couplings and magnons may still be too strong. Classical spins order too low, which can hide that in the temperature.", "An element's sites are numbered as they come in the structure.", "The remaining notes are on the crystal's structure and ground state.", "In our tests on oxides, the gap in r²SCAN with a U missed measured ones by 0.5 eV on average, and was about as often too wide as too narrow.", "r²SCAN+U can choose the wrong magnetic order, or give one to a crystal that really has none."], "caution": "Some of these results are doubtful; see the notes after them.", "structure": {"cell": {"a": 11.716, "b": 10.018, "c": 9.068, "beta": 97.35}, "sites": [["Sr", "4e", 0.1515, 0.1497, 0.6677], ["Sr", "4e", 0.1896, 0.728, 0.3376], ["Sr", "4e", 0.4946, 0.6139, 0.6965], ["Co", "2a", 0, 0, 0], ["Co", "4e", 0.3239, 0.1092, 0.3734], ["P", "4e", 0.0417, 0.0699, 0.2928], ["P", "4e", 0.2868, 0.0729, 0.9903], ["P", "4e", 0.3737, 0.6032, 0.0645], ["O", "4e", 0.0207, 0.1549, 0.1452], ["O", "4e", 0.0576, 0.575, 0.7393], ["O", "4e", 0.0657, 0.5843, 0.1296], ["O", "4e", 0.1485, 0.124, 0.3898], ["O", "4e", 0.165, 0.0199, 0.9318], ["O", "4e", 0.2951, 0.7106, 0.1154], ["O", "4e", 0.2918, 0.1281, 0.1478], ["O", "4e", 0.3161, 0.1864, 0.8848], ["O", "4e", 0.3412, 0.0414, 0.6041], ["O", "4e", 0.3605, 0.6043, 0.8913], ["O", "4e", 0.3735, 0.5389, 0.4723], ["O", "4e", 0.5022, 0.132, 0.3637]], "relaxed_in": "r²SCAN+U (U = 2.3 eV on Co)", "starting_structure": "a measured one from the Crystallography Open Database"}, "values": {"curie_temperature_K": null, "mean_field_temperature_K": null, "curie_weiss_temperature_K": -1.4, "model_keeps_the_order": false, "magnon_bandwidth_meV": null, "mean_spins_with_what_they_induce_μB": {"Co1": 3.0, "Co2": 3.0}, "chief_couplings": [{"pair": "Co1–Co2", "distance_Å": 4.88, "neighbours": 2, "spins": "half opposed", "J_meV": 0.07}, {"pair": "Co1–Co2", "distance_Å": 5.67, "neighbours": 2, "spins": "half opposed", "J_meV": -0.26}, {"pair": "Co1–Co2", "distance_Å": 7.31, "neighbours": 2, "spins": "half opposed", "J_meV": 0.0}, {"pair": "Co2–Co2", "distance_Å": 4.97, "neighbours": 1, "spins": "opposed", "J_meV": -0.26}, {"pair": "Co2–Co2", "distance_Å": 5.34, "neighbours": 2, "spins": "parallel", "J_meV": 0.05}, {"pair": "Co2–Co2", "distance_Å": 7.03, "neighbours": 2, "spins": "opposed", "J_meV": 0.0}, {"pair": "Co1–Co1", "distance_Å": 6.76, "neighbours": 4, "spins": "parallel", "J_meV": 0.0}]}, "ground_state": {"method": "r²SCAN+U", "program": "dft", "energy_above_hull_meV_per_atom": 0, "magnetic_order": "ferrimagnetic", "kind_of_order_is_decided_in_this_method": false}, "notes_on_the_results": {"notes": ["They are fitted to E = −Σ J e·e over pairs of unit vectors, so a positive J favours parallel spins. There are 7 couplings, out to 7.3 Å, which take in those of longer bonds. The fit misses the energies by 0.00 meV per spin, where those energies span 0.47 meV per spin.", "All of one atom's couplings add up to: Co1 0.00, Co2 +0.37 meV. In such a sum each counts as positive where it favours this order. In the model, parallel spins lie 0.30 meV per spin above this order, with the structure held.", "Cooled in UppASD, the model ends in a spiral or canted state, 0.15 meV per spin below this order. That gain is 54.7% of the cooled state's energy. In that state the Co2–Co2 pairs at 5.34 Å that are parallel in this order have a mean cosine of −0.89, and the Co1–Co2 pairs at 5.67 Å that are parallel in this order have a mean cosine of −1.00.", "In a classical Monte Carlo (UppASD) the cooled state orders at 0.51 K, against 2.1 K in mean field. Since that state isn't the collinear order that was calculated, neither of its temperatures is given as a value. In one direction the order has next to no stiffness, so the Monte Carlo's figure depends much on the shape of the sample that was simulated, and isn't given as a value. In a ferrimagnet the Curie–Weiss temperature describes only the susceptibility far above the transition, and says little about the transition itself.", "The remaining notes are on the crystal's structure and ground state.", "The magnetic order is undecided, since the lowest states are too close to rank with confidence."]}, "run_times": {"this_property": ["r²SCAN+U single point, 12 runs (spin-polarised): from 32 s (78 atoms, 12 k-points) to 2.3 min (156 atoms, 9 k-points) on 16 vCPUs (AMD EPYC), summing to 12 min.", "UppASD, classical Heisenberg Monte Carlo temperature scan with the model's ground state (6 spins and 26 couplings per cell, supercells of some thousands of spins): 32 s on 16 vCPUs (Intel Xeon).", "Together these used 3.4 vCPU-hours."]}}